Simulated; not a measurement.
{"formula": "HgPuBr6", "space_group": "C2/m", "property": "electric field gradients and quadrupole couplings", "method": {"name": "r²SCAN+rVV10", "program": "dft", "known_error": "These runs use the DFT code's usual PAW data, as the ground state did."}, "notes": ["The gradients are for atoms at rest. Vzz is the tensor's principal value of largest size. A coupling is the size of eQVzz/h, for the isotope's tabulated quadrupole moment Q (Stone, IAEA, INDC(NDS)-0833, 2021). A site's number counts its element's sites in the structure's order.", "Spin–orbit coupling is left out, which can move the gradients at and beside Hg and Pu. In our tests it moved some heavy elements' by next to nothing, and Bi's in Bi₂Se₃ by over half.", "We haven't compared a gradient at Hg with measurement, so the known error doesn't cover it.", "The gradients are those of the magnetic state, whose order, uneven filling of the orbitals or slight distortion can give a site a gradient or an asymmetry that the structure's symmetry forbids. Where it makes a site's atoms differ, the largest is given. An NQR line leaves out the hyperfine field of that order, which would split it.", "The remaining notes are on the crystal's structure and ground state.", "A partly filled 5f shell has several states in r²SCAN, and a calculation can end in one that is up to 0.1 eV per atom above the lowest, with another gap and another ranking of the magnetic orders.", "r²SCAN puts the filled 5f levels of plutonium too high and the empty ones too low, so the real gap may be much wider than r²SCAN's, as it was by 1.5 to 2 eV in our tests of three dioxides.", "r²SCAN+rVV10 can choose the wrong magnetic order, or give one to a crystal that really has none."], "caution": "The crystal's structure or ground state is in some doubt; see the notes after the results.", "structure": {"cell": {"a": 6.926, "b": 11.573, "c": 6.927, "beta": 110.44}, "sites": [["Hg", "2a", 0, 0, 0], ["Pu", "2d", 0, 0.5, 0.5], ["Br", "4i", 0.2618, 0, 0.7378], ["Br", "8j", 0.2454, 0.1679, 0.2455]], "relaxed_in": "r²SCAN+rVV10", "starting_structure": "a calculated one from the Alexandria database"}, "values": {"sites": {"Hg": {"Vzz_1e21_V_per_m2": 22.7, "asymmetry": 0.02, "Vzz_axis": "towards a neighbouring Br", "isotope": "201Hg", "quadrupole_coupling_size_MHz": 212, "highest_NQR_line_MHz": 106}, "Pu": {"Vzz_1e21_V_per_m2": null}, "Br1": {"Vzz_1e21_V_per_m2": 18.7, "asymmetry": 0.39, "isotope": "79Br", "quadrupole_coupling_size_MHz": 140, "highest_NQR_line_MHz": 71.6}, "Br2": {"Vzz_1e21_V_per_m2": -21.3, "asymmetry": 0.8, "isotope": "79Br", "quadrupole_coupling_size_MHz": 159, "highest_NQR_line_MHz": 87.4}}}, "ground_state": {"method": "r²SCAN+rVV10", "program": "dft", "energy_above_hull_meV_per_atom": 48, "magnetic_order": "ferromagnetic", "kind_of_order_is_decided_in_this_method": false}, "notes_on_the_results": {"notes": ["In 10²¹ V/m², Vzz comes out as +13.7 (asymmetry 0.45) at Pu. That isn't given as a value, since the f shell may be partly filled, and this calculation can't be relied on for which of its orbitals are filled.", "The remaining notes are on the crystal's structure and ground state.", "The ground state's moments on plutonium are the spins alone, without the orbital moments that spin–orbit coupling brings. The real moments on plutonium, and their order, may be quite different, or they may vanish.", "The magnetic order is undecided, since the lowest states are too close to rank with confidence.", "The gap depends on the order: in r²SCAN+rVV10 and on the same k-points, another state, with opposed spins and no net moment, has a gap that is 0.07 eV wider."]}, "run_times": {"this_property": ["r²SCAN+rVV10 single point with electric field gradients (8 atoms, 180 k-points, spin-polarised): 85 s on 4 vCPUs (Intel Xeon)."]}}